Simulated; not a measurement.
{"formula": "VIr2Pt", "space_group": "Ama2", "property": "orbital make-up of the electronic states", "method": {"name": "r²SCAN, with Löwdin's projections of the states", "program": "our DFT code", "known_error": "In our tests on 61 crystals, our DFT code and VASP agreed within 0.05 eV on a centre and 1 point on a share nine times in ten, but another choice of orbitals often changes a share by 10 to 60% of itself, and typically moves a centre by 0.1 eV, or by 0.3 for an early metal's d and 0.7 for a metal's p."}, "notes": ["Our DFT code projects the states on free atoms' orbitals, made orthogonal by Löwdin's method, and our own script averages over energy, so counts and shares are approximate.", "A shell's centre is the mean energy of the middle 80% of its filled states, over all its element's atoms, and its marks are the means around their 10% and 90% points. Its count includes its share of the bonds, so a formally empty shell has one too.", "Energies are from the Fermi level, and states are counted down to −12 eV, or −17 for V 3d. A shell may have gaps between its marks, so its centre is a mean and needn't be a level. Weight in a distant band can pull a mark far out, and the centre too.", "Densities of states are of both spins, and are converged to about 5%, except beside narrow peaks and in dips. Those at the Fermi level are averaged over about 0.1 eV, so beside a steep edge they take in its tail.", "The rest of the states lies in shells that aren't named, such as most elements' outer s, or in no orbital, as between the atoms. Most metals' empty p shells aren't projected on, so their neighbours' counts and shares take in part of that weight.", "These states are calculated without spin–orbit coupling, which would split Ir 5d and Pt 5d."], "structure": {"cell": {"a": 4.359, "b": 9.467, "c": 5.437}, "sites": [["V", "4b", 0.25, 0.1692, 0], ["Ir", "4b", 0.25, 0.1683, 0.4928], ["Ir", "4b", 0.25, 0.4174, 0.7461], ["Pt", "4b", 0.25, 0.4151, 0.2503]], "relaxed_in": "r²SCAN", "starting_structure": "a calculated one from the Open Quantum Materials Database"}, "values": {"filled_shells": {"V 3d": {"electrons_per_atom": 3.8, "centre_eV": -2.69, "lower_mark_eV": -6.2, "upper_mark_eV": -0.7}, "Ir 5d": {"electrons_per_atom": 7.9, "centre_eV": -3.87, "lower_mark_eV": -6.6, "upper_mark_eV": -1.2}, "Pt 5d": {"electrons_per_atom": 8.8, "centre_eV": -4.61, "lower_mark_eV": -6.9, "upper_mark_eV": -1.7}}, "states_at_the_fermi_level_per_eV_per_atom": 0.63, "mean_states_per_eV_per_atom_in_ranges_from_the_fermi_level": {"−1.5 to 0 eV": 0.72, "−0.3 to 0 eV": 0.5, "0 to 0.3 eV": 0.68, "0 to 1.5 eV": 1.3}, "shares_at_the_fermi_level_percent": {"Ir 5d": 39, "V 3d": 35, "Pt 5d": 19, "the rest": 7}, "states_at_the_fermi_level_per_eV_per_atom_of_its_element": {"V 3d": 0.89, "Ir 5d": 0.5, "Pt 5d": 0.47}}, "ground_state": {"method": "r²SCAN", "program": "our DFT code", "energy_above_hull_meV_per_atom": 44, "magnetic_order": "none"}, "notes_on_the_results": {"notes": ["Within 1.5 eV of the Fermi level the density of states, per eV and atom and averaged over about 0.1 eV, is highest (1.65) at +0.65 eV. Within 1.5 eV of the Fermi level it is lowest (0.42) at −0.30 eV."]}, "run_times": {"this_property": ["Our DFT code, r²SCAN single point with density of states (8 atoms, 8×8×8 k-mesh, 2,940-point k-mesh for the density of states): 48 s on 16 vCPUs (AMD EPYC)."]}}